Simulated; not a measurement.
{"formula": "Dy2Rh3Si5", "space_group": "C2/c", "property": "Bader charges", "method": {"name": "r²SCAN, with Bader's analysis of the density", "program": "our DFT code", "known_error": "In our tests on ten compounds of lanthanides with 4f in the core, our DFT code's charge on the lanthanide was 0.03 to 0.08 e higher than VASP's, and no other element's differed by more."}, "notes": ["Sites are numbered by element in the order of the structure's list, and are given only where an element's atoms differ by 0.05 e or more.", "A Bader charge is not an oxidation state: in a salt it's usually smaller, and in an alloy it also counts how the atoms share the space.", "Our own script averages the atoms' charges, and gives any maximum of the density on a bond between two like atoms of a non-metal or metalloid to those atoms.", "Electrons between the atoms, as in an electride, count as an atom's unless the density has a maximum there.", "The remaining notes are on the crystal's structure and ground state.", "Dy is calculated as trivalent, with its 4f electrons held in the core, so their moment and levels are left out. Its PAW file is pslibrary's, regenerated with an added f projector that was set by agreement with VASP."], "values": {"mean_charges_e": {"Dy": 1.63, "Rh": -1.33, "Si": 0.14}, "charges_of_unlike_sites_e": {"Rh1": -0.99, "Rh2": -1.49, "Si1": 0.51, "Si2": -0.05, "Si3": 0.23, "Si4": 0.02}, "mean_basin_volumes_Å3": {"Dy": 15.6, "Rh": 19.6, "Si": 14.4}}, "structure": {"cell": {"a": 11.056, "b": 11.754, "c": 5.654, "beta": 118.2}, "sites": [["Dy", "8f", 0.2325, 0.1341, 0.2382], ["Rh", "4e", 0, 0.5021, 0.25], ["Rh", "8f", 0.1009, 0.1396, 0.6264], ["Si", "4e", 0, 0.0116, 0.25], ["Si", "4e", 0, 0.2759, 0.25], ["Si", "4e", 0, 0.7109, 0.25], ["Si", "8f", 0.1614, 0.3955, 0.1609]], "relaxed_in": "r²SCAN", "starting_structure": "a calculated one from the Materials Project"}, "ground_state": {"method": "r²SCAN", "program": "our DFT code", "energy_above_hull_meV_per_atom": 0, "magnetic_order_without_4f_moments": "none"}, "run_times": {"this_property": ["Our DFT code, r²SCAN single point with Bader charges (20 atoms, 288 k-points): 45 s on 16 vCPUs (Intel Xeon)."]}}